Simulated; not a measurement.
{"formula": "Sr4Ir6O19", "space_group": "I23", "property": "band gap", "method": {"name": "HSE06, without phonons or spin–orbit coupling", "program": "dft", "known_error": "In our one test on a magnet of a 4d or 5d metal HSE06's gap was about 2 eV wider than the measured one, and in 44 magnetic insulators of 3d metals it missed by 0.7 eV on average."}, "notes": ["Whether the gap is direct is judged in the zone of the magnetic cell, which is twice as large as the crystal's primitive cell and folds its bands.", "HSE06 with spin–orbit coupling isn't set up here for magnets.", "Spin–orbit coupling, which is left out, may change this gap.", "An atomic sphere holds only a third to three quarters of a 4d or 5d ion's spin.", "The remaining notes are on the crystal's structure and ground state.", "Without a U, r²SCAN can turn an insulating oxide or halide with moments into a metal.", "The magnetic orders were compared without spin–orbit coupling, which is strong on Ir, and can change which is lowest.", "r²SCAN can give a metal moments that are too large, or that the real one lacks, and can choose the wrong order."], "caution": "Some of these results are doubtful; see the notes after them.", "values": {"band_gap_eV": 0.56, "gap_type": "direct", "least_direct_gap_eV": 0.56, "band_gap_with_spin_orbit_eV": null, "sizes_of_the_largest_moments_within_atomic_spheres_μB": {"Ir": 0.78, "O": 0.13}}, "structure": {"cell": {"a": 9.273}, "sites": [["Sr", "8c", 0.1488, 0.1488, 0.1488], ["Ir", "12e", 0.1613, 0.5, 0], ["O", "2a", 0, 0, 0], ["O", "12d", 0.3595, 0, 0], ["O", "24f", -0.0039, 0.2918, 0.3397]], "relaxed_in": "r²SCAN", "starting_structure": "a calculated one from the Alexandria database"}, "ground_state": {"method": "r²SCAN", "program": "dft", "energy_above_hull_meV_per_atom": 0, "band_gap_eV": 0.0, "band_gap_with_spin_orbit_eV": 0.0, "magnetic_order": "antiferromagnetic"}, "notes_on_the_results": {"notes": ["HSE06 can hold up moments and open a false gap in a compound of a 4d or 5d metal that is really a metal, as many ruthenates and molybdates are.", "The structure was relaxed as a metal's, since r²SCAN leaves it no gap.", "The remaining notes are on the crystal's structure and ground state.", "Spin–orbit coupling takes the ground state's density of states at the Fermi level from 0.20 to 0.41 per eV per atom.", "By the formula's charges, its Ir has four 5d electrons, and in an octahedron spin–orbit coupling usually leaves such an ion with no moment (J = 0). So the real crystal may well have no moments on Ir, and no order of them. In our tests K₂OsBr₆ and Ba₂YIrO₆ kept their moments even with the coupling, though both are really non-magnetic (Warzanowski et al., doi:10.1103/PhysRevB.108.125120, 2023; and Hammerath et al., arXiv:1707.06027, 2017)."]}, "run_times": {"this_property": ["HSE06 single point with band energies, 2 runs (58 atoms, 2×2×2 k-mesh, bands at 3 k-points, spin-polarised): 2.0 to 2.1 min each on 32 vCPUs (AMD EPYC).", "PBEsol+U single point, 4 runs (58 atoms, 4 k-points, spin-polarised): 14 to 40 s each on 4 vCPUs (AMD EPYC), summing to 86 s.", "PBEsol+U search for the lowest filling of the orbitals (58 atoms, 4 k-points, spin-polarised, light settings): 3.9 min on 16 vCPUs (AMD EPYC).", "HSE06 single point with band energies (58 atoms, 2×2×2 k-mesh, bands at 3 k-points, spin-polarised): 7.0 min on 32 vCPUs (AMD EPYC).", "Together these used 7.0 vCPU-hours."]}}